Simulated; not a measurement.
{"series": "Guests put into the same voids of amorphous W₂C, in which only the guest changes", "guest": "Mo", "host": "amorphous W₂C", "what": "One extra Mo atom, put in turn into each cell's roomiest void and the roomiest that lies 4.5 Å or more from that, and the lowest way that was found out of the place in which it comes to rest. That can be the site of a host atom, which it has pushed away. These are single hops, often uphill or with neighbours moving too, and not a path across the film.", "method": "Plane-wave PAW DFT in our DFT code, in neutral cells at the host's own lattice, with a Gaussian smearing of 0.1 eV and no vibrational terms. r²SCAN relaxed the atoms to about 0.025 eV/Å, and ran climbing-image elastic bands to 0.06, at the one k-point (¼, ¼, ¼) and without the program's default test that a top has only one unstable direction. Its energies are single points with a search for lower electronic states, on a shifted 2×2×2 mesh, with a smooth cutoff centred on 510 eV, and are extrapolated to no smearing. PBEsol and RPBE have the same structures, scaled to the host's volume in that functional, with no relaxation or search of their own, so a very low barrier can come out negative. They start from r²SCAN's state, or for a foreign guest from V to Ni afresh, with a moment on it.", "search": "The learned potential PET-MAD-S 1.6 let the guest fall, up to six times, to any lower state that it found within 2 Å or behind a barrier under 0.3 eV. It then pulled it in up to 16 directions until it rested in a well 2 Å or more away, and relaxed up to six of those paths. r²SCAN ran up to four of the lowest. From r²SCAN's start, another learned potential then made bands to up to 32 points around the guest, and r²SCAN ran up to three of the lowest. Where r²SCAN met a lower start, both searches proposed again from there, for up to six rounds in all. r²SCAN's lowest band from the last start that moves the guest 1.8 Å or more is given, with any that ends in a well preferred. In 2 of the voids a like guest's result pointed to a much lower path or site, so its path, or its whole structure with this guest in its place, was tried too, with more rounds from any lower start. ", "definitions": "The solution energy is the cell's with the guest, less the host's and that of an atom of the guest's element. Where the host relaxed to a lower state once the guest was taken out, that state is the reference (host_settled_by_eV). The barrier is the path's top over its start, and the top over the element is the sum of those two. Any settling of the glass along the path counts in its top and end. Where the guest's resting place includes the chief moves of a still lower state, which the same cell reached once a guest was taken out in another run, that one is the reference (host_settled_in_another_run_by_eV). An element's reference is its crystal, relaxed in each functional: body-centred cubic Mo. A rate is (kT/h) exp(−barrier/kT), with that prefactor assumed, for a guest that is already at the start. It ignores the hop back, and so is no rate of diffusion. Neighbours lie within 0.45 Å of the sum of the two covalent radii. Charges and volumes are Bader's, and are null where the program warned of unstable basins at or beside the guest, and for Be, whose charges proved erratic. Moments are Hirshfeld's, and in a host that is otherwise no magnet a small one on the cell alone may be an artefact. atoms_near lists those within 3.6 Å of the guest, by their x, y and z from it in Å. band is at the one k-point, and gives each image's distance of the guest from its start in Å, and its energy in eV. Of the other bands, an unfinished one was usually stopped as too high, so its top is no saddle, and one to no well ends under 0.05 eV below its top. band's_warnings are the program's own codes. estimated_change_at_a_relaxed_volume_eV comes from the pressures and the bulk modulus, and isn't included in any value.", "lab_check": "This missed its check. It rests on three loose measurements of Cu's activation energy, with a mark of 25% on average. The last probably includes the energy of solution, and our mean top over the element is 58% under it. We found no value that we could use for amorphous Ta–N, Ta–Si–N, Ti–Si–N, W–N or a carbide. In 32 scored cases in metallic glasses the same barrier was on average 53% off, and too low in all. So these single hops' barriers and rates shouldn't be taken for those of long-range diffusion. No solution energy was checked.", "known_errors": "Sites differ, so in nitrides and carbides a case's mean solution energy has a standard error of about 0.24 eV (34% of its typical size), and its mean barrier one of 0.23 eV (18%). In other hosts those are 0.16 eV (26%) and 0.18 eV (16%). A missed path leaves a barrier too high, and a missed site leaves a solution energy too high and usually its barrier too low. A settling of the glass that no run exposed counts as binding, and leaves a solution energy too low. The later rounds of the search lowered the first round's top by over 0.1 eV in 161 of 791 voids. In 5% of hops the motion across the top is chiefly the host's, so the barrier of the guest's own step may differ. In 15 cases, a search twice as hard from another seed moved 90 solution energies by a mean of 0.24 eV (31% of their mean size): 22 down and 14 up by over 0.1 eV, and at worst by 2.0. It moved 88 barriers by a mean of 0.29 eV (22% of their mean size): 22 down and 24 up by over 0.1 eV, and at worst by 2.5. It moved those 15 cases' mean barriers by a mean of 0.16 eV (12% of their mean size). Going from the one k-point to the mesh moved 1309 barriers of voids and vacancies by a mean of 0.05 eV (5% of their mean size), and a 3×3×3 mesh then moved 16 voids' barriers by a mean of 0.02 eV (1% of their mean size). VASP's r²SCAN, on the same structures, differed from 23 barriers by a mean of 0.005 eV (0.5% of their mean size). The test of a top's order left 13 voids' barriers unchanged, 12 of them in metallic glasses. Three more, in trial cells of nitrides, gave no comparison, as the repeat found a lower start. No larger cell was tried.", "the_host": {"cells": "3 periodic cells with no surface, chosen from four or five for a low energy and no strong Bragg peak, though so small a cell can be partly ordered or demixed. Learned potentials quenched them from the melt (NEP89, under 1 GPa, at about 200 and 800 K/ps). The learned PET-MAD-S 1.6 annealed each briefly and kept whichever of 510 or more local disturbances, swaps of unlike atoms among them, lowered it, and r²SCAN relaxed it to about zero stress. Such a glass can still settle further, and a deposited film can be more porous, less pure or crystalline.", "atoms_in_a_cell": {"C": 36, "W": 72}, "in_r²SCAN_without_spin": {"density_g_cm3": 16.52, "one_cell's_rough_bulk_modulus_GPa": 310, "states_at_the_Fermi_level_per_eV_and_atom": 0.44, "mean_Bader_charges_e": {"C": -1.6, "W": 0.8}}}, "over_the_voids": {"solution_energy_eV": {"count": 6, "mean": {"PBEsol": 0.37, "RPBE": 0.52}, "r²SCAN's_range": [-0.51, 1.54], "r²SCAN's_standard_error": 0.32, "methods'_agreement_beyond_0.05_eV": {"on_each_member's_sign": {"agree": 4, "disagree": 0, "too_close_to_tell": 2}, "on_each_pair's_order": {"agree": 13, "disagree": 1, "too_close_to_tell": 1}}}, "barrier_eV": {"count": 6, "mean": {"r²SCAN": 2.38, "PBEsol": 2.5, "RPBE": 2.28}, "r²SCAN's_range": [3.9], "r²SCAN's_standard_error": 0.45, "methods'_agreement_beyond_0.05_eV": {"on_each_member's_sign": {"agree": 6, "disagree": 0}, "on_each_pair's_order": {"agree": 14, "disagree": 0, "too_close_to_tell": 1}}}, "top_over_the_element_eV": {"count": 6, "mean": {"r²SCAN": 2.94, "PBEsol": 2.87, "RPBE": 2.8}, "r²SCAN's_range": [1.38, 4.96], "r²SCAN's_standard_error": 0.63, "methods'_agreement_beyond_0.05_eV": {"on_each_member's_sign": {"agree": 6, "disagree": 0}, "on_each_pair's_order": {"agree": 14, "disagree": 0, "too_close_to_tell": 1}}}}, "voids": [{"cell": 1, "took_the_site_of_a_host_atom": "W", "solution_energy_eV": {"r²SCAN": 1.54, "PBEsol": 1.12, "RPBE": 1.32}, "barrier_eV": {"PBEsol": 3.27, "RPBE": 2.99}, "top_over_the_element_eV": {"PBEsol": 4.38, "RPBE": 4.31}, "end_over_start_eV": {"PBEsol": 2.86, "RPBE": 2.55}, "log10_of_the_hop's_rate_per_s": {"100 °C": {"r²SCAN": -27.8, "PBEsol": -31.2, "RPBE": -27.5, "spread": 3.7}, "400 °C": {"r²SCAN": -9.4, "PBEsol": -11.3, "RPBE": -9.3, "spread": 2.0}}, "host_settled_in_another_run_by_eV": {"r²SCAN": 0.73}, "in_r²SCAN": {"start's_distance_from_the_void_Å": 2.4, "at_the_start": {"neighbours": {"C": {"count": 4, "shortest_Å": 2.03, "mean_Å": 2.18}, "W": {"count": 13, "shortest_Å": 2.73, "mean_Å": 3.17}}, "charge_e": 1.03, "volume_Å³": 13.8, "moment_μB": 0.0}, "host_atoms_displaced_over_1_Å_at_the_start": {"C": 1, "W": 2}, "rise_in_the_cell's_pressure_on_insertion_GPa": 2.7, "estimated_change_at_a_relaxed_volume_eV": {"solution_energy": -0.11, "barrier": -0.09}, "at_the_top": {"neighbours": {"C": {"count": 2, "shortest_Å": 2.09, "mean_Å": 2.11}, "W": {"count": 9, "shortest_Å": 2.41, "mean_Å": 2.82}}, "charge_e": 0.55, "volume_Å³": 13.5, "moment_μB": 0.0, "atoms_near": "C -2.00 0.46 -0.39; C 1.99 -0.77 0.18; W -0.70 0.55 -2.24; W 0.89 -1.17 2.04; W -1.83 0.16 1.90; W 2.05 0.06 -1.80; W 2.30 1.17 0.93; W -1.28 2.43 0.16; W 1.14 -2.42 -0.83; C 1.11 2.82 0.41; C -0.92 -2.85 -0.77; C -1.00 -1.95 2.24; C 1.50 0.72 2.81; W 1.22 2.63 -1.59; W 0.41 2.56 2.32; C -1.66 2.25 2.25"}, "moving_most_across_the_top": "the guest", "at_the_end": {"neighbours": {"C": {"count": 3, "shortest_Å": 2.11, "mean_Å": 2.18}, "W": {"count": 9, "shortest_Å": 2.48, "mean_Å": 2.77}}, "charge_e": 0.62, "volume_Å³": 12.7, "moment_μB": 0.0}, "jump_Å": 2.65, "neighbours_left_behind": 11, "other_atoms_that_moved_over_1_Å": [], "band": [[0.0, 0.0], [0.1, 0.2], [0.1, 0.76], [0.5, 0.82], [0.8, 1.16], [1.3, 0.92], [1.6, 1.02], [2.2, 3.0], [2.6, 2.45]], "other_bands'_tops_eV": ["3.00", "3.01", "4.04 (unfinished)", "4.40 (unfinished)", "5.54 (unfinished)"], "moved_with_spin": false, "rise_in_the_cell's_pressure_from_start_to_top_GPa": 0.98}}, {"cell": 1, "took_the_site_of_a_host_atom": "W", "solution_energy_eV": {"r²SCAN": 1.07, "PBEsol": 0.91, "RPBE": 0.95}, "barrier_eV": {"r²SCAN": 3.9, "PBEsol": 3.99, "RPBE": 3.64}, "top_over_the_element_eV": {"r²SCAN": 4.96, "PBEsol": 4.9, "RPBE": 4.59}, "end_over_start_eV": {"r²SCAN": 1.67, "PBEsol": 1.44, "RPBE": 1.52}, "log10_of_the_hop's_rate_per_s": {"100 °C": {"r²SCAN": -39.7, "PBEsol": -41.1, "RPBE": -36.3, "spread": 4.8}, "400 °C": {"r²SCAN": -16.0, "PBEsol": -16.8, "RPBE": -14.1, "spread": 2.7}}, "host_settled_in_another_run_by_eV": {"r²SCAN": 0.73}, "in_r²SCAN": {"start's_distance_from_the_void_Å": 2.8, "at_the_start": {"neighbours": {"C": {"count": 4, "shortest_Å": 2.04, "mean_Å": 2.21}, "W": {"count": 11, "shortest_Å": 2.73, "mean_Å": 3.04}}, "charge_e": 0.99, "volume_Å³": 13.2, "moment_μB": 0.0}, "host_atoms_displaced_over_1_Å_at_the_start": {"C": 1, "W": 1}, "rise_in_the_cell's_pressure_on_insertion_GPa": 3.6, "estimated_change_at_a_relaxed_volume_eV": {"solution_energy": -0.19, "barrier": -0.19}, "at_the_top": {"neighbours": {"C": {"count": 2, "shortest_Å": 1.97, "mean_Å": 2.17}, "W": {"count": 10, "shortest_Å": 2.49, "mean_Å": 2.93}}, "charge_e": 0.55, "volume_Å³": 14.1, "moment_μB": 0.0}, "moving_most_across_the_top": "the guest", "at_the_end": {"neighbours": {"C": {"count": 3, "shortest_Å": 2.19, "mean_Å": 2.27}, "W": {"count": 10, "shortest_Å": 2.73, "mean_Å": 2.94}}, "charge_e": 0.67, "volume_Å³": 13.9, "moment_μB": 0.0}, "jump_Å": 3.24, "neighbours_left_behind": 10, "other_atoms_that_moved_over_1_Å": ["W 2.5", "C 1.8", "C 1.5", "W 1.5", "W 1.3", "W 1.0"], "band": [[0.0, 0.0], [0.2, 0.56], [0.3, 0.09], [0.8, 0.39], [0.4, 2.3], [1.2, 3.46], [1.9, 3.68], [2.6, 3.5], [3.2, 2.79], [3.2, 2.11], [3.2, 1.52]], "other_bands'_tops_eV": ["3.82", "6.36", "6.07 (unfinished)"], "moved_with_spin": false, "rise_in_the_cell's_pressure_from_start_to_top_GPa": 1.55}}, {"cell": 2, "solution_energy_eV": {"r²SCAN": -0.51, "PBEsol": -0.63, "RPBE": -0.36}, "barrier_eV": {"r²SCAN": 1.9, "PBEsol": 2.21, "RPBE": 1.74}, "top_over_the_element_eV": {"r²SCAN": 1.38, "PBEsol": 1.58, "RPBE": 1.37}, "end_over_start_eV": {"r²SCAN": 1.61, "PBEsol": 1.92, "RPBE": 1.49}, "log10_of_the_hop's_rate_per_s": {"100 °C": {"r²SCAN": -12.7, "PBEsol": -16.9, "RPBE": -10.6, "spread": 6.3}, "400 °C": {"r²SCAN": -1.0, "PBEsol": -3.4, "RPBE": 0.2, "spread": 3.6}}, "in_r²SCAN": {"start's_distance_from_the_void_Å": 2.2, "at_the_start": {"neighbours": {"C": {"count": 5, "shortest_Å": 2.1, "mean_Å": 2.29}, "W": {"count": 11, "shortest_Å": 2.62, "mean_Å": 3.01}}, "charge_e": 1.11, "volume_Å³": 12.2, "moment_μB": 0.0}, "host_atoms_displaced_over_1_Å_at_the_start": {"C": 6, "W": 2}, "rise_in_the_cell's_pressure_on_insertion_GPa": 2.21, "estimated_change_at_a_relaxed_volume_eV": {"solution_energy": -0.06, "barrier": -0.23}, "at_the_top": {"neighbours": {"C": {"count": 4, "shortest_Å": 2.1, "mean_Å": 2.21}, "W": {"count": 11, "shortest_Å": 2.77, "mean_Å": 3.11}}, "charge_e": 0.99, "volume_Å³": 13.8, "moment_μB": 0.0}, "moving_most_across_the_top": "C, 2.1 Å from the guest", "at_the_end": {"neighbours": {"C": {"count": 4, "shortest_Å": 2.22, "mean_Å": 2.3}, "W": {"count": 10, "shortest_Å": 2.72, "mean_Å": 3.01}}, "charge_e": 0.81, "volume_Å³": 14.3, "moment_μB": 0.0}, "jump_Å": 1.93, "neighbours_left_behind": 8, "other_atoms_that_moved_over_1_Å": ["C 2.2", "C 1.0"], "band": [[0.0, 0.0], [0.2, 0.18], [0.5, 0.27], [0.6, 0.2], [0.7, 0.26], [0.8, 0.58], [0.9, 0.72], [1.1, 0.83], [1.4, 1.4], [1.6, 1.87], [1.9, 1.58]], "other_bands'_tops_eV": ["2.92 (unfinished)", "4.66 (unfinished)"], "moved_with_spin": false, "rise_in_the_cell's_pressure_from_start_to_top_GPa": 2.43}}, {"cell": 2, "solution_energy_eV": {"r²SCAN": -0.04, "PBEsol": -0.31, "RPBE": -0.04}, "barrier_eV": {"r²SCAN": 1.63, "PBEsol": 1.86, "RPBE": 1.57}, "top_over_the_element_eV": {"r²SCAN": 1.59, "PBEsol": 1.55, "RPBE": 1.52}, "end_over_start_eV": {"r²SCAN": 0.99, "PBEsol": 1.05, "RPBE": 0.97}, "log10_of_the_hop's_rate_per_s": {"100 °C": {"r²SCAN": -9.1, "PBEsol": -12.2, "RPBE": -8.3, "spread": 3.9}, "400 °C": {"r²SCAN": 1.0, "PBEsol": -0.8, "RPBE": 1.4, "spread": 2.2}}, "in_r²SCAN": {"start's_distance_from_the_void_Å": 0.6, "at_the_start": {"neighbours": {"C": {"count": 3, "shortest_Å": 2.1, "mean_Å": 2.23}, "W": {"count": 11, "shortest_Å": 2.59, "mean_Å": 2.92}}, "charge_e": 0.6, "volume_Å³": 12.8, "moment_μB": 0.0}, "host_atoms_displaced_over_1_Å_at_the_start": {"C": 1}, "rise_in_the_cell's_pressure_on_insertion_GPa": 2.34, "estimated_change_at_a_relaxed_volume_eV": {"solution_energy": -0.07, "barrier": -0.13}, "at_the_top": {"neighbours": {"C": {"count": 4, "shortest_Å": 2.08, "mean_Å": 2.3}, "W": {"count": 11, "shortest_Å": 2.63, "mean_Å": 3.06}}, "charge_e": 0.85, "volume_Å³": 13.6, "moment_μB": 0.0}, "moving_most_across_the_top": "W, 2.7 Å from the guest", "at_the_end": {"neighbours": {"C": {"count": 4, "shortest_Å": 2.21, "mean_Å": 2.24}, "W": {"count": 10, "shortest_Å": 2.72, "mean_Å": 3.03}}, "charge_e": 1.0, "volume_Å³": 13.4, "moment_μB": 0.0}, "jump_Å": 2.52, "neighbours_left_behind": 7, "other_atoms_that_moved_over_1_Å": ["W 2.7"], "band": [[0.0, 0.0], [0.0, 0.16], [0.2, 0.41], [0.7, 0.71], [1.1, 1.07], [1.6, 1.46], [1.9, 1.71], [2.4, 1.3], [2.5, 0.86], [2.5, 1.06], [2.5, 1.18]], "band's_warnings": ["neb_end_point"], "other_bands'_tops_eV": ["3.25 (unfinished)", "3.46 (unfinished)", "3.97 (unfinished)"], "moved_with_spin": false, "rise_in_the_cell's_pressure_from_start_to_top_GPa": 1.54}}, {"cell": 3, "barrier_eV": {"PBEsol": 2.85, "RPBE": 2.86}, "end_over_start_eV": {"PBEsol": 2.31, "RPBE": 2.32}, "log10_of_the_hop's_rate_per_s": {"100 °C": {"r²SCAN": -27.2, "PBEsol": -25.6, "RPBE": -25.8, "spread": 1.6}, "400 °C": {"r²SCAN": -9.1, "PBEsol": -8.2, "RPBE": -8.3, "spread": 0.9}}, "in_r²SCAN": {"start's_distance_from_the_void_Å": 0.5, "at_the_start": {"neighbours": {"C": {"count": 3, "shortest_Å": 2.02, "mean_Å": 2.21}, "W": {"count": 10, "shortest_Å": 2.67, "mean_Å": 2.87}}, "charge_e": 0.61, "volume_Å³": 13.4, "moment_μB": 0.0}, "host_atoms_displaced_over_1_Å_at_the_start": {}, "rise_in_the_cell's_pressure_on_insertion_GPa": 2.88, "estimated_change_at_a_relaxed_volume_eV": {"solution_energy": -0.11, "barrier": 0.01}, "at_the_top": {"neighbours": {"C": {"count": 4, "shortest_Å": 1.98, "mean_Å": 2.26}, "W": {"count": 9, "shortest_Å": 2.56, "mean_Å": 2.91}}, "charge_e": 0.89, "volume_Å³": 12.8, "moment_μB": 0.0}, "moving_most_across_the_top": "the guest", "at_the_end": {"neighbours": {"C": {"count": 3, "shortest_Å": 1.96, "mean_Å": 2.21}, "W": {"count": 11, "shortest_Å": 2.52, "mean_Å": 2.95}}, "charge_e": 0.8, "volume_Å³": 12.8, "moment_μB": 0.0}, "jump_Å": 2.21, "neighbours_left_behind": 5, "other_atoms_that_moved_over_1_Å": ["W 1.4"], "band": [[0.0, 0.0], [0.2, 0.07], [0.2, 0.05], [0.1, 0.21], [0.6, 1.28], [1.5, 2.85], [2.2, 2.07]], "other_bands'_tops_eV": ["2.95", "3.41 (unfinished)", "3.60 (unfinished)"], "moved_with_spin": false, "rise_in_the_cell's_pressure_from_start_to_top_GPa": -0.07}}, {"cell": 3, "doubts": ["Some of these results are doubtful; see the notes after them."], "barrier_eV": {"PBEsol": 0.84, "RPBE": 0.87}, "end_over_start_eV": {"r²SCAN": -0.11, "RPBE": -0.19}, "log10_of_the_hop's_rate_per_s": {"100 °C": {"r²SCAN": 0.8, "PBEsol": 1.6, "RPBE": 1.1, "spread": 0.8}, "400 °C": {"r²SCAN": 6.5, "PBEsol": 6.9, "RPBE": 6.6, "spread": 0.4}}, "in_r²SCAN": {"start's_distance_from_the_void_Å": 1.5, "at_the_start": {"neighbours": {"C": {"count": 1, "shortest_Å": 2.19, "mean_Å": 2.19}, "W": {"count": 12, "shortest_Å": 2.44, "mean_Å": 2.92}}, "charge_e": 0.32, "volume_Å³": 14.0, "moment_μB": 0.0}, "host_atoms_displaced_over_1_Å_at_the_start": {"C": 1, "W": 4}, "rise_in_the_cell's_pressure_on_insertion_GPa": 3.51, "estimated_change_at_a_relaxed_volume_eV": {"solution_energy": -0.17, "barrier": 0.02}, "at_the_top": {"neighbours": {"C": {"count": 1, "shortest_Å": 2.18, "mean_Å": 2.18}, "W": {"count": 12, "shortest_Å": 2.47, "mean_Å": 2.91}}, "charge_e": 0.33, "volume_Å³": 14.0, "moment_μB": 0.0}, "moving_most_across_the_top": "W, 5.1 Å from the guest", "at_the_end": {"neighbours": {"C": {"count": 2, "shortest_Å": 2.01, "mean_Å": 2.11}, "W": {"count": 11, "shortest_Å": 2.62, "mean_Å": 2.92}}, "charge_e": 0.57, "volume_Å³": 13.8, "moment_μB": 0.0}, "jump_Å": 2.55, "neighbours_left_behind": 5, "other_atoms_that_moved_over_1_Å": ["W 2.9", "W 2.5", "W 1.9", "C 1.4", "W 1.1"], "band": [[0.0, 0.0], [0.2, 0.83], [0.3, 0.42], [0.7, 0.47], [0.8, -0.01], [1.3, -0.22], [1.8, -0.11], [2.0, 0.39], [2.1, 0.39], [2.4, 0.16], [2.5, -0.12]], "band's_warnings": ["neb_end_point"], "other_bands'_tops_eV": ["1.58 (unfinished)", "1.74 (unfinished)", "2.30 (unfinished)", "4.31 (unfinished)", "4.72 (unfinished)"], "moved_with_spin": false, "rise_in_the_cell's_pressure_from_start_to_top_GPa": -0.2}, "notes_on_the_results": {"doubts": ["The motion across the top is chiefly that of other atoms, so the barrier of the hopping atom's own step may differ."]}}], "run_times": ["a search for paths on the learned potential PET-MAD-S 1.6 (109 atoms): 9,320 s on 16 vCPUs (AMD EPYC).", "r²SCAN relaxations and elastic bands in our DFT code, for a guest in a void, 17 runs (109 atoms): 38 to 150 s each on one H200.", "searches for saddles and their ends with a learned potential, and not DFT, 11 runs (109 atoms): 35 to 158 s each on one shared H100.", "a search for paths on the learned potential PET-MAD-S 1.6, 4 runs (109 atoms): 1,390 to 2,678 s each on 4 vCPUs (AMD EPYC, Intel Xeon).", "searches for lower electronic states, and single points in r²SCAN, PBEsol and RPBE, in our DFT code, 7 runs (108 to 109 atoms): 27 to 105 s each on one H200.", "r²SCAN relaxations and elastic bands in our DFT code, for a guest in a void, 6 runs (109 atoms): 26 to 63 s each on one H100.", "searches for lower electronic states, and single points in r²SCAN, PBEsol and RPBE, in our DFT code, 2 runs (109 atoms): 73 to 84 s each on one H100.", "r²SCAN relaxation of an element's crystal in our DFT code (1 atoms): 9 s on 8 vCPUs (AMD EPYC).", "PBEsol relaxation of an element's crystal in our DFT code (1 atoms): 7 s on 8 vCPUs (AMD EPYC).", "RPBE relaxation of an element's crystal in our DFT code (1 atoms): 6 s on 8 vCPUs (AMD EPYC)."]}